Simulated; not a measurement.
{"formula": "WO3", "space_group": "P-42_1m", "property": "point defect", "of": {"defect": "Mo on W's site"}, "method": {"name": "r²SCAN supercell at one k-point, searched from several starting structures in PBEsol, corrected for its size, and set against HSE06's band edges", "program": "VASP 6.6.1, with our DFT code for the band edges and the permittivity, and pydefect 0.10.1 for the correction", "known_error": "This sort of defect wasn't checked systematically, but donors' levels deeper than 0.1 eV were 0.4 eV from measured ones on average, and anion vacancies' 0.6 eV; formation energies were 0.5 eV off for Schottky and Frenkel pairs, nearly all in halides, and a like calculation of neutral oxygen vacancies was 0.8 eV off."}, "notes": ["Charges from +4 to −2 were calculated, in a supercell of 64 atoms whose images lie 10.7 Å apart. There, at one mean-value k-point, away from Γ, VASP relaxed 20 defect structures with PBEsol, and then, with r²SCAN, the best at each charge that the defect held. A relaxation stops, often at its first step in the second functional, once it is predicted to gain under 4 meV more in the first or 8 meV in the second, and that gain is counted. One that runs out of steps may have up to 50 meV left. The size correction (after Kumagai and Oba) uses a static permittivity of 11 to 32 by axis.", "The band edges are HSE06's, by our DFT code, 2.5 eV apart. Aligned by the mean electrostatic potential, HSE06's valence-band top lies 0.67 eV below r²SCAN's, and its conduction-band bottom 0.28 eV above r²SCAN's, whose gap is 1.52 eV with the supercell's settings. These values leave out spin–orbit coupling, which narrows the ground state's gap by 0.07 eV. Unless it is said below, a deep level stays put while those edges move, so its depth changes by that edge's shift.", "Where Mo has a partly filled d or f shell, its levels are less sure, since r²SCAN misplaces such a shell.", "An electron that might trap itself beside it wasn't sought. Only the nearest neighbours are listed, so longer bonds may be left out.", "The remaining notes are on the crystal's structure and ground state.", "The gap in r²SCAN is typically 20 to 30% too narrow, by our tests."], "caution": "Some of these results are doubtful; see the notes after them.", "structure": {"cell": {"a": 7.563, "c": 3.901}, "sites": [["W", "4e", 0.2309, 0.7309, 0.0599], ["O", "4e", 0.2437, 0.7437, 0.5093], ["O", "8f", 0.0057, 0.2509, 0.005]], "relaxed_in": "r²SCAN", "starting_structure": "a calculated one from the Materials Project"}, "values": {"stable_charges": null, "transition_levels": null}, "ground_state": {"method": "r²SCAN", "program": "our DFT code", "energy_above_hull_meV_per_atom": 0, "magnetic_order": "none"}, "notes_on_the_results": {"notes": ["The perfect crystal gains by a distortion that a defect or a carrier set off in another calculation, so it is probably unstable at 0 K, and these numbers are for the undistorted form.", "The defect's levels aren't settled, since the search for a trapped hole found only one that has at most a quarter of its orbital on any one atom, and whose depth this method can't give.", "What follows is what came out all the same, and none of it is settled. As the Fermi level rises through the gap, the defect's charge goes from +3 to 0. (+3/0) lies 0.56 eV above the valence-band top and 1.92 eV below the conduction-band bottom. It takes more than one electron at once (negative U), and there the charge +2 lies 0.30 eV higher and +1 lies at most 0.56 eV higher (as 0 with a free hole).", "At a charge of 0, it has 5 O at 1.73 to 2.04 Å, where W had 5 O at 1.76 to 2.01 Å. At a charge of +3, with one unpaired electron and 85% of the atoms' spin on two O, it has 5 O at 1.75 to 2.12 Å, where W had 5 O at 1.76 to 2.01 Å (of which 1 O is now 2.17 Å away), and lies 0.6 Å off the site, and one O atom has moved 1.5 Å off its site.", "Formation energy, not settled: −0.32 eV with the Fermi level in mid-gap (−1.99 eV at the valence-band top and −0.32 eV at the conduction-band bottom), under the conditions of growth that favour the defect most, with chemical potentials, counted from the elements at 0 K, of −4.98 eV for Mo and −5.94 eV for W, in equilibrium with solid MoO₃ from the Materials Project. Where the energy is below zero, the defect would form until it had moved the Fermi level.", "At a charge of +3 the defect can capture an electron from the conduction-band bottom, which frees 1.62 eV. Its luminescence isn't settled, since its levels aren't, so these numbers are only for information. The atoms then move, by 3.3 amu^½ Å in mass-weighted distance, and give 1.21 eV to phonons, so the emission peaks at 0.41 eV. Of that relaxation, 0.25 eV is the correction for the cell's size, mostly for the ions' polarisation beyond it. The motion and its forces are only those within the cell. By the forces that set off that motion, the phonons' mean energy is 79 meV, and so the Huang–Rhys factor is 15. That makes the band 0.73 eV wide at half its height in the cold, and 0.76 eV at 300 K. The two states' parabolas cross 0.03 eV up, which is the classical barrier to capture without light. Any error in HSE06's gap passes into these energies. This capture is at the level (+3/+2), 0.86 eV above the valence-band top and 1.62 eV below the conduction-band bottom. That isn't among the levels above, since the state at a charge of +2 misses being stable by 0.30 eV where it comes nearest. In that state, it has 6 O at 1.75 to 2.09 Å, where W had 5 O at 1.76 to 2.01 Å, and lies 0.5 Å off the site, and one O atom has moved 1.4 Å off its site.", "These further numbers aren't settled. At a charge of +1 the search for a trapped hole found one that is bound by 0.20 eV, but only 15% of it lies on its leading atom. The distortion that traps the hole costs 0.34 eV, so that its light would peak at 1.94 eV.", "Another form of this crystal is 4 meV per atom lower, so this one may be unstable to a distortion that this supercell can't hold."]}, "run_times": {"this_property": ["Our DFT code, r²SCAN single point (16 atoms, 54 k-points): 10 s on 4 vCPUs (AMD EPYC).", "Our DFT code, HSE06 single point with band energies (16 atoms, 54 k-points, bands at 1 k-point): 31 s on 16 vCPUs (AMD EPYC).", "Our DFT code, r²SCAN single point with band energies (16 atoms, 108 k-points, bands at 4 k-points): 14 s on 4 vCPUs (AMD EPYC).", "Our DFT code, r²SCAN DFPT Γ-point phonons, permittivity and Born charges with their ground state (16 atoms, 72 k-points, further k-points of its own for the field's response): 56 s on 16 vCPUs (AMD EPYC).", "pydefect, finite-size charge corrections, 33 runs: 2 to 5 s each on 4 vCPUs (AMD EPYC), summing to 84 s.", "Its runs, timed or not, include those on the perfect crystal, and any on an element, but not those behind its hull of competing phases."]}}